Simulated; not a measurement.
{"series": "Responses to fields and strains: Zn0.67Mg0.33O with n Hf on cation sites and n cation vacancies, in a cell of 48 formula units, stress-free", "what_changes": "the number n", "about": "These values are gathered from the members' own records, and the series may have further members that aren't given here. A pair of members is compared in the methods that have both. The methods disagree on it if two put it in opposite orders, each by more than any stated margin, and it's otherwise too close to tell if one is within that margin. Signs are counted likewise. A percentage is null where the mean size is within the margin. Agreement between methods doesn't show that they're right.", "quantities": [{"quantity": "the wurtzite phase's static permittivity along c", "methods_and_checks": ["DFT, for one domain at 0 K, from structures that the learned potential PET-MAD proposed. Each functional has its own relaxations. Against measurements, the static permittivity of stress-free cells in r²SCAN+rVV10 had errors of +12 to +18% (2 values) in ZnO and its alloys."], "members": [{"member": "n = 0 (Zn32Mg16O48)", "r²SCAN+rVV10": 8.22, "r²SCAN": 8.32, "PBEsol": 9.02, "LDA": 8.49, "HSE06": 8.06}, {"member": "n = 1 (Zn30Mg16HfO48)", "r²SCAN+rVV10": 9.83, "r²SCAN": 9.62, "PBEsol": 10.44, "LDA": 9.98, "HSE06": 9.16}, {"member": "n = 2 (Zn28Mg16Hf2O48)", "r²SCAN+rVV10": 11.43, "r²SCAN": 11.41, "PBEsol": 12.24, "LDA": 11.41}], "agreement": {"margin": 0.05, "all methods": {"on_each_member's_sign": {"agree": 3, "disagree": 0}, "on_each_pair's_order": {"agree": 3, "disagree": 0}}, "r²SCAN against r²SCAN+rVV10": {"on_each_member's_sign": {"agree": 3, "disagree": 0}, "on_each_pair's_order": {"agree": 3, "disagree": 0}, "mean_difference": -0.0433, "mean_absolute_difference_as_percent_of_the_mean_size": 1.1, "mean_absolute_difference_in_changes_between_members_as_percent_of_their_mean_size": 9.7}, "PBEsol against r²SCAN+rVV10": {"on_each_member's_sign": {"agree": 3, "disagree": 0}, "on_each_pair's_order": {"agree": 3, "disagree": 0}, "mean_difference": 0.74, "mean_absolute_difference_as_percent_of_the_mean_size": 7.5, "mean_absolute_difference_in_changes_between_members_as_percent_of_their_mean_size": 6.2}, "LDA against r²SCAN+rVV10": {"on_each_member's_sign": {"agree": 3, "disagree": 0}, "on_each_pair's_order": {"agree": 3, "disagree": 0}, "mean_difference": 0.133, "mean_absolute_difference_as_percent_of_the_mean_size": 1.5, "mean_absolute_difference_in_changes_between_members_as_percent_of_their_mean_size": 9.0}, "HSE06 against r²SCAN+rVV10": {"on_each_member's_sign": {"agree": 2, "disagree": 0}, "on_each_pair's_order": {"agree": 1, "disagree": 0}, "mean_difference": -0.415, "mean_absolute_difference_as_percent_of_the_mean_size": 4.6, "mean_absolute_difference_in_changes_between_members_as_percent_of_their_mean_size": 31.7}}}, {"quantity": "the wurtzite phase's e33, in C/m²", "methods_and_checks": ["DFT, for one domain at 0 K, from structures that the learned potential PET-MAD proposed. Each functional has its own relaxations. Against measurements, the constants e of stress-free cells in r²SCAN+rVV10 had errors of +9 to +43% (3 values) in ZnO and its alloys."], "members": [{"member": "n = 0 (Zn32Mg16O48)", "r²SCAN+rVV10": 1.45, "r²SCAN": 1.39, "PBEsol": 1.38, "LDA": 1.45, "HSE06": 1.31}, {"member": "n = 1 (Zn30Mg16HfO48)", "r²SCAN+rVV10": 1.93, "r²SCAN": 1.74, "PBEsol": 1.73, "LDA": 1.85, "HSE06": 1.6}, {"member": "n = 2 (Zn28Mg16Hf2O48)", "r²SCAN+rVV10": 1.9, "r²SCAN": 1.61, "PBEsol": 1.63, "LDA": 1.78}], "agreement": {"margin": 0.015, "all methods": {"on_each_member's_sign": {"agree": 3, "disagree": 0}, "on_each_pair's_order": {"agree": 3, "disagree": 0}}, "r²SCAN against r²SCAN+rVV10": {"on_each_member's_sign": {"agree": 3, "disagree": 0}, "on_each_pair's_order": {"agree": 3, "disagree": 0}, "mean_difference": -0.18, "mean_absolute_difference_as_percent_of_the_mean_size": 10.2, "mean_absolute_difference_in_changes_between_members_as_percent_of_their_mean_size": 47.9}, "PBEsol against r²SCAN+rVV10": {"on_each_member's_sign": {"agree": 3, "disagree": 0}, "on_each_pair's_order": {"agree": 3, "disagree": 0}, "mean_difference": -0.18, "mean_absolute_difference_as_percent_of_the_mean_size": 10.2, "mean_absolute_difference_in_changes_between_members_as_percent_of_their_mean_size": 41.7}, "LDA against r²SCAN+rVV10": {"on_each_member's_sign": {"agree": 3, "disagree": 0}, "on_each_pair's_order": {"agree": 3, "disagree": 0}, "mean_difference": -0.0667, "mean_absolute_difference_as_percent_of_the_mean_size": 3.8, "mean_absolute_difference_in_changes_between_members_as_percent_of_their_mean_size": 25.0}, "HSE06 against r²SCAN+rVV10": {"on_each_member's_sign": {"agree": 2, "disagree": 0}, "on_each_pair's_order": {"agree": 1, "disagree": 0}, "mean_difference": -0.235, "mean_absolute_difference_as_percent_of_the_mean_size": 13.9, "mean_absolute_difference_in_changes_between_members_as_percent_of_their_mean_size": 39.6}}}, {"quantity": "the wurtzite phase's d33 with its plane clamped, in pm/V", "methods_and_checks": ["DFT, for one domain at 0 K, from structures that the learned potential PET-MAD proposed. Each functional has its own relaxations. Against measurements, the constants d of stress-free cells in r²SCAN+rVV10 had errors of +71 to +122% (2 values) in ZnO and its alloys."], "members": [{"member": "n = 0 (Zn32Mg16O48)", "r²SCAN+rVV10": 7.35, "r²SCAN": 7.04, "PBEsol": 7.26, "LDA": 7.02, "HSE06": 6.65}, {"member": "n = 1 (Zn30Mg16HfO48)", "r²SCAN+rVV10": 14.4, "r²SCAN": 11.9, "PBEsol": 12.35, "LDA": 12.62, "HSE06": 10.35}, {"member": "n = 2 (Zn28Mg16Hf2O48)", "r²SCAN+rVV10": 16.57, "r²SCAN": 12.9, "PBEsol": 13.32, "LDA": 14.1}], "agreement": {"margin": 0.05, "all methods": {"on_each_member's_sign": {"agree": 3, "disagree": 0}, "on_each_pair's_order": {"agree": 3, "disagree": 0}}, "r²SCAN against r²SCAN+rVV10": {"on_each_member's_sign": {"agree": 3, "disagree": 0}, "on_each_pair's_order": {"agree": 3, "disagree": 0}, "mean_difference": -2.16, "mean_absolute_difference_as_percent_of_the_mean_size": 16.9, "mean_absolute_difference_in_changes_between_members_as_percent_of_their_mean_size": 36.4}, "PBEsol against r²SCAN+rVV10": {"on_each_member's_sign": {"agree": 3, "disagree": 0}, "on_each_pair's_order": {"agree": 3, "disagree": 0}, "mean_difference": -1.8, "mean_absolute_difference_as_percent_of_the_mean_size": 14.1, "mean_absolute_difference_in_changes_between_members_as_percent_of_their_mean_size": 34.3}, "LDA against r²SCAN+rVV10": {"on_each_member's_sign": {"agree": 3, "disagree": 0}, "on_each_pair's_order": {"agree": 3, "disagree": 0}, "mean_difference": -1.53, "mean_absolute_difference_as_percent_of_the_mean_size": 12.0, "mean_absolute_difference_in_changes_between_members_as_percent_of_their_mean_size": 23.2}, "HSE06 against r²SCAN+rVV10": {"on_each_member's_sign": {"agree": 2, "disagree": 0}, "on_each_pair's_order": {"agree": 1, "disagree": 0}, "mean_difference": -2.38, "mean_absolute_difference_as_percent_of_the_mean_size": 21.8, "mean_absolute_difference_in_changes_between_members_as_percent_of_their_mean_size": 47.5}}}, {"quantity": "the wurtzite phase's thickness coupling kt², in %", "methods_and_checks": ["DFT, for one domain at 0 K, from structures that the learned potential PET-MAD proposed. Each functional has its own relaxations. This quantity wasn't checked against measurements in ZnO."], "members": [{"member": "n = 0 (Zn32Mg16O48)", "r²SCAN+rVV10": 12.8, "r²SCAN": 11.7, "PBEsol": 11.2, "LDA": 11.9, "HSE06": 10.9}, {"member": "n = 1 (Zn30Mg16HfO48)", "r²SCAN+rVV10": 24.2, "r²SCAN": 19.6, "PBEsol": 18.8, "LDA": 20.9, "HSE06": 16.9}, {"member": "n = 2 (Zn28Mg16Hf2O48)", "r²SCAN+rVV10": 23.7, "r²SCAN": 17.1, "PBEsol": 16.7, "LDA": 19.9}], "agreement": {"margin": 0.15, "all methods": {"on_each_member's_sign": {"agree": 3, "disagree": 0}, "on_each_pair's_order": {"agree": 3, "disagree": 0}}, "r²SCAN against r²SCAN+rVV10": {"on_each_member's_sign": {"agree": 3, "disagree": 0}, "on_each_pair's_order": {"agree": 3, "disagree": 0}, "mean_difference": -4.1, "mean_absolute_difference_as_percent_of_the_mean_size": 20.3, "mean_absolute_difference_in_changes_between_members_as_percent_of_their_mean_size": 48.2}, "PBEsol against r²SCAN+rVV10": {"on_each_member's_sign": {"agree": 3, "disagree": 0}, "on_each_pair's_order": {"agree": 3, "disagree": 0}, "mean_difference": -4.67, "mean_absolute_difference_as_percent_of_the_mean_size": 23.1, "mean_absolute_difference_in_changes_between_members_as_percent_of_their_mean_size": 47.4}, "LDA against r²SCAN+rVV10": {"on_each_member's_sign": {"agree": 3, "disagree": 0}, "on_each_pair's_order": {"agree": 3, "disagree": 0}, "mean_difference": -2.67, "mean_absolute_difference_as_percent_of_the_mean_size": 13.2, "mean_absolute_difference_in_changes_between_members_as_percent_of_their_mean_size": 25.4}, "HSE06 against r²SCAN+rVV10": {"on_each_member's_sign": {"agree": 2, "disagree": 0}, "on_each_pair's_order": {"agree": 1, "disagree": 0}, "mean_difference": -4.6, "mean_absolute_difference_as_percent_of_the_mean_size": 24.9, "mean_absolute_difference_in_changes_between_members_as_percent_of_their_mean_size": 47.4}}}, {"quantity": "the wurtzite phase's C33, in GPa", "methods_and_checks": ["DFT, for one domain at 0 K, from structures that the learned potential PET-MAD proposed. Each functional has its own relaxations. Against measurements, the stiffness of stress-free cells in r²SCAN+rVV10 had errors of −19 to +14% (5 values) in ZnO and its alloys."], "members": [{"member": "n = 0 (Zn32Mg16O48)", "r²SCAN+rVV10": 197.0, "r²SCAN": 197.0, "PBEsol": 190.0, "LDA": 206.0, "HSE06": 198.0}, {"member": "n = 1 (Zn30Mg16HfO48)", "r²SCAN+rVV10": 134.0, "r²SCAN": 146.0, "PBEsol": 140.0, "LDA": 147.0, "HSE06": 154.0}, {"member": "n = 2 (Zn28Mg16Hf2O48)", "r²SCAN+rVV10": 114.0, "r²SCAN": 125.0, "PBEsol": 122.0, "LDA": 126.0}], "agreement": {"margin": 1.5, "all methods": {"on_each_member's_sign": {"agree": 3, "disagree": 0}, "on_each_pair's_order": {"agree": 3, "disagree": 0}}, "r²SCAN against r²SCAN+rVV10": {"on_each_member's_sign": {"agree": 3, "disagree": 0}, "on_each_pair's_order": {"agree": 3, "disagree": 0}, "mean_difference": 7.67, "mean_absolute_difference_as_percent_of_the_mean_size": 5.2, "mean_absolute_difference_in_changes_between_members_as_percent_of_their_mean_size": 14.5}, "PBEsol against r²SCAN+rVV10": {"on_each_member's_sign": {"agree": 3, "disagree": 0}, "on_each_pair's_order": {"agree": 3, "disagree": 0}, "mean_difference": 2.33, "mean_absolute_difference_as_percent_of_the_mean_size": 4.7, "mean_absolute_difference_in_changes_between_members_as_percent_of_their_mean_size": 18.1}, "LDA against r²SCAN+rVV10": {"on_each_member's_sign": {"agree": 3, "disagree": 0}, "on_each_pair's_order": {"agree": 3, "disagree": 0}, "mean_difference": 11.3, "mean_absolute_difference_as_percent_of_the_mean_size": 7.6, "mean_absolute_difference_in_changes_between_members_as_percent_of_their_mean_size": 4.8}, "HSE06 against r²SCAN+rVV10": {"on_each_member's_sign": {"agree": 2, "disagree": 0}, "on_each_pair's_order": {"agree": 1, "disagree": 0}, "mean_difference": 10.5, "mean_absolute_difference_as_percent_of_the_mean_size": 6.3, "mean_absolute_difference_in_changes_between_members_as_percent_of_their_mean_size": 30.2}}}]}